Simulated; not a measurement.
{"formula": "Ca5Ir2Zn5", "space_group": "C2/m", "property": "orbital make-up of the electronic states", "method": {"name": "r²SCAN, with Löwdin's projections of the states", "program": "our DFT code", "known_error": "In our tests on 61 crystals, our DFT code and VASP agreed within 0.05 eV on a centre and 1 point on a share nine times in ten, but another choice of orbitals often changes a share by 10 to 60% of itself, and typically moves a centre by 0.1 eV, or by 0.3 for an early metal's d and 0.7 for a metal's p."}, "notes": ["Our DFT code projects the states on free atoms' orbitals, made orthogonal by Löwdin's method, and our own script averages over energy, so counts and shares are approximate.", "A shell's centre is the mean energy of the middle 80% of its filled states, over all its element's atoms, and its marks are the means around their 10% and 90% points. Its count includes its share of the bonds, so a formally empty shell has one too.", "In our tests against measurement (in arXiv:1505.05245 and arXiv:2007.11150), r²SCAN put the d states of Zn and Cd 1.6 to 3.2 eV too high.", "Energies are from the Fermi level, and states are counted down to −12 eV, or −17 for Zn 3d. A shell may have gaps between its marks, so its centre is a mean and needn't be a level. Weight in a distant band can pull a mark far out, and the centre too.", "Densities of states are of both spins, and are converged to about 5%, except beside narrow peaks and in dips. Those at the Fermi level are averaged over about 0.1 eV, so beside a steep edge they take in its tail.", "The empty d shell of Ca is projected on for the shares, and not for the counts.", "The d shell of Ca is wide enough to take in part of the neighbours' states, so its weight at the Fermi level can be too high.", "These states are calculated without spin–orbit coupling, which would split Ir 5d."], "caution": "Some of these results are doubtful; see the notes after them.", "structure": {"cell": {"a": 15.506, "b": 4.165, "c": 11.461, "beta": 130.87}, "sites": [["Ca", "2a", 0, 0, 0], ["Ca", "4i", 0.2969, 0, 0.4195], ["Ca", "4i", 0.3818, 0, 0.181], ["Ir", "4i", 0.3913, 0, 0.7448], ["Zn", "2c", 0, 0, 0.5], ["Zn", "4i", 0.0634, 0, 0.326], ["Zn", "4i", 0.2862, 0, 0.8371]], "relaxed_in": "r²SCAN", "starting_structure": "a calculated one from the Alexandria database"}, "values": {"filled_shells": {"Ir 5d": {"electrons_per_atom": 8.8, "centre_eV": -2.13, "lower_mark_eV": -3.5, "upper_mark_eV": -1.3}, "Zn 3d": {"electrons_per_atom": 10.0, "centre_eV": -7.34, "lower_mark_eV": -7.5, "upper_mark_eV": -7.1}}, "states_at_the_fermi_level_per_eV_per_atom": 0.46, "mean_states_per_eV_per_atom_in_ranges_from_the_fermi_level": {"−1.5 to 0 eV": 0.42, "−0.3 to 0 eV": 0.42, "0 to 0.3 eV": 0.56, "0 to 1.5 eV": 0.61}, "shares_at_the_fermi_level_percent": {"Ca 3d": 35, "Ir 5d": 14, "Zn 3d": 1, "the rest": 51}, "states_at_the_fermi_level_per_eV_per_atom_of_its_element": {"Ca 3d": 0.39, "Ir 5d": 0.37, "Zn 3d": 0.007}}, "ground_state": {"method": "r²SCAN", "program": "our DFT code", "energy_above_hull_meV_per_atom": 79, "magnetic_order": "none"}, "notes_on_the_results": {"notes": ["Within 1.5 eV of the Fermi level the density of states, per eV and atom and averaged over about 0.1 eV, is highest (0.72) at +0.85 eV. Within 1.5 eV of the Fermi level it is lowest (0.33) at −0.75 eV.", "The rest of the states lies in shells that aren't named, such as most elements' outer s, or in no orbital, as between the atoms. At the Fermi level it is so large that the named shells are a poor description. Most metals' empty p shells aren't projected on, so their neighbours' counts and shares take in part of that weight."]}, "run_times": {"this_property": ["Our DFT code, r²SCAN single point with density of states, 2 runs (12 atoms, 9×9×9 k-mesh, 17×17×17 k-mesh for the density of states): 3.8 to 3.9 min each on 16 vCPUs (AMD EPYC).", "Of these, the runs added for the analysis of the shells (methods run: r²SCAN) used 60 vCPU-minutes.", "Of these, the runs added for the analysis of the Fermi level (methods run: r²SCAN) used 62 vCPU-minutes.", "A calculation may also rest on runs that weren't added for it."]}}